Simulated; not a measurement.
{"formula": "Sr2CrBr6", "space_group": "P2_1/c", "property": "relaxed structure and formation energy", "method": {"name": "r²SCAN+U+rVV10 (U = 1 eV on Cr)", "program": "dft", "known_error": "On oxides and halides with a U in our tests, it missed measured formation enthalpies by 0.03 eV per atom and volumes by 2% on average. Its competing phases and elements may have used any of our builds. Put on one zero, their energies agreed within 0.13 meV per atom in nine of ten, but about one magnetic run in fifty ended in another state."}, "notes": ["A learned potential took the relaxation's first steps, and DFT finished it. No distortion of lower symmetry was looked for, except any that an order of spins or orbitals brings, so the crystal may be unstable against one.", "The hull is built from a list of measured and predicted phases of these elements, in the same method. Most of those were relaxed by a learned potential and then loosely by DFT, which in a few left the potential's cell as it was.", "The energies of the metals with a U, and of O₂, F₂ and Cl₂, each have a shift that is fitted to measured formation enthalpies.", "A label such as Br1 counts that element's sites, in the structure's order.", "Our list of phases has no other structure of this formula, so none was compared.", "In our tests on five chlorides and bromides, the gap in r²SCAN with a U was up to 1.5 eV too narrow.", "r²SCAN+U+rVV10 can choose the wrong magnetic order, or give one to a crystal that really has none."], "caution": "Some of these results are doubtful; see the notes after them.", "structure": {"cell": {"a": 6.723, "b": 8.091, "c": 11.712, "beta": 124.15}, "sites": [["Sr", "4e", 0.2885, 0.1155, 0.7432], ["Cr", "2a", 0, 0, 0], ["Br", "4e", 0.1354, 0.0262, 0.2497], ["Br", "4e", 0.2256, 0.68, 0.0577], ["Br", "4e", 0.3761, 0.1615, 0.0534]], "relaxed_in": "r²SCAN+U+rVV10 (U = 1 eV on Cr)", "before_relaxation": {"source": "a calculated one from the Alexandria database", "space_group": "P2_1/c", "cell": {"a": 6.902, "b": 8.231, "c": 11.985, "beta": 124.58}, "sites": [["Sr", "4e", 0.2835, 0.1168, 0.7405], ["Cr", "2a", 0, 0, 0], ["Br", "4e", 0.1243, 0.0293, 0.2435], ["Br", "4e", 0.2312, 0.6774, 0.0605], ["Br", "4e", 0.3681, 0.1541, 0.0552]]}}, "values": {"formation_energy_eV_per_atom": -1.939, "energy_above_hull_meV_per_atom": 0, "band_gap_eV": 1.41, "gap_is_direct": false, "least_direct_gap_eV": 1.42, "density_g_per_cm3": 4.45, "volume_Å3_per_atom": 29.29, "magnetic_order": "ferromagnetic", "kind_of_order_is_decided_in_this_method": false, "net_moment_μB_per_formula_unit": 4.0, "dimensions_of_bonding": 3, "is_polar": false, "nearest_neighbours_Å": {"Cr–Br": 2.54, "Sr–Br": 3.09}, "neighbours": {"Sr": "8 Br at 3.09 to 3.36 Å [1 more Br at 3.99 Å]", "Cr": "6 Br (2 at 2.54, 2 at 2.59 and 2 at 2.88 Å) [CrBr₆ octahedron, uneven bonds, angles 85 to 95°]", "Br1": "1 Cr at 2.54 Å and 2 Sr at 3.09 and 3.12 Å", "Br2": "1 Cr at 2.88 Å and 3 Sr (1 at 3.10, 1 at 3.21 and 1 at 3.31 Å)", "Br3": "1 Cr at 2.59 Å and 3 Sr (1 at 3.12, 1 at 3.16 and 1 at 3.36 Å)"}, "shortest_distances_of_other_pairs_Å": {"Sr–Cr": 3.92}, "lowest_mixture_of_other_formulas": [{"formula": "SrBr2", "space_group": "P4/n", "share_of_atoms": 0.667, "formation_energy_eV_per_atom": -2.424, "structure_is_from": "the Materials Project"}, {"formula": "CrBr2", "space_group": "C2/m", "share_of_atoms": 0.333, "formation_energy_eV_per_atom": -0.964, "structure_is_from": "the Materials Project"}], "energy_above_that_mixture_meV_per_atom": -2}, "notes_on_the_results": {"notes": ["Through its 8 Br, Sr shares a face with 1 Cr, edges with 4 Sr and 2 Cr, and corners with 6 Sr and 1 Cr. Through its 6 Br, Cr shares faces with 2 Sr, edges with 4 Sr, and corners with 2 Sr.", "The formation energy is relative to fcc Sr (ferromagnetic in r²SCAN+rVV10, unlike the real metal; the moments lower that metal by about 8 meV per Sr atom), Cr's fitted energy and solid Br₂.", "The magnetic order is undecided, since the lowest states are too close to rank with confidence.", "The gap depends on the order: in r²SCAN+U+rVV10 and on the same k-points, another state, with opposed spins and no net moment, has a gap that is 0.08 eV wider.", "Occupations of the d shells' natural orbitals, out of 1 for each spin, with U = 1 eV on Cr: Cr, majority 0.99 × 3, 0.98, 0.31 and minority 0.18, 0.09, 0.05, 0.04, 0.03.", "The electrons with a U may settle in several states, and this is the lowest that a search found in this cell.", "The band gap is indirect, from Γ to a point near k = (0.17, 0, 0.17). At their nearest, the two edges' k-points lie 0.26 Å⁻¹ apart. Both edges of the gap belong to the majority spin. The least direct gap within one spin lies at Γ. Here k is in the reciprocal axes of the conventional cell."]}, "run_times": {"relaxation_and_ground_state": ["The learned potential PET-OMat, first guess at the structure, which DFT may not use (18 atoms): 8 s on 4 vCPUs (AMD EPYC).", "r²SCAN+U+rVV10 single point, 12 runs (spin-polarised): from 8 s (18 atoms, 18 k-points, light settings) to 58 s (36 atoms, 40 k-points) on 16 vCPUs (Intel Xeon), summing to 4.9 min.", "r²SCAN+U+rVV10 single point, 4 runs (18 atoms, spin-polarised, light settings): from 17 s to 25 s (both of those: 12 k-points) on 4 vCPUs (Intel Xeon), summing to 85 s.", "r²SCAN+U+rVV10 search for the lowest filling of the orbitals, 2 runs (18 atoms, 6 k-points, spin-polarised, light settings): 36 s each on 4 vCPUs (Intel Xeon).", "r²SCAN+U+rVV10 relaxation (18 atoms, 24 k-points, spin-polarised, 5 steps): 17 s on 16 vCPUs (Intel Xeon).", "r²SCAN+U+rVV10 single point with band energies, 2 runs (18 atoms, 80 k-points, spin-polarised): 30 s (bands at 15 k-points) and 55 s (bands at 38 k-points) on 16 vCPUs (Intel Xeon).", "Together these used 1.9 vCPU-hours."]}}